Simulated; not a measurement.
{"formula": "AgIn3Sb2Te2", "space_group": "P-4m2", "property": "surface energy and work function", "of": {"face": "(1 0 1)", "terminations": ["Sb, with In at 0.54 Å, Sb at 1.07 Å and In at 1.61 Å beneath it as cut", "Ag, with Te at 0.52 Å beneath it as cut"]}, "method": {"name": "r²SCAN+rVV10 on a slab", "program": "dft", "known_error": "In our r²SCAN tests, work functions were 0.2 eV too low on average and up to 0.7 (37 faces of 16 crystals), and five elements' mean surface energies within 21% of measurement; compounds' are untested."}, "notes": ["The surface stress is rough: in our test on one face of a metal, it went from 0.8 to 1.9 N/m with the mesh and the thickness.", "The cut breaks 3.2 In–Sb (2.81 to 2.82 Å), 1.6 Ag–Te (2.77 Å) and 1.6 In–Te (2.83 Å) bonds per nm², for the two new faces together.", "The slab's two sides differ, so its energy and stress are their means, and any pair of numbers is in the order of the terminations.", "The slab is bare and stoichiometric. A learned potential (PET-OMat) chose its cut and starting positions, from which r²SCAN+rVV10 relaxed it, with its middle held. A reconstruction may have been missed, and no other thickness was tried.", "The values leave out spin–orbit coupling.", "The remaining notes are on the crystal's structure and ground state.", "r²SCAN+rVV10 puts Cu's and Ag's filled d levels too high, so such a compound's gap is typically 0.6 to 1.1 eV too narrow, and can close."], "caution": "Some of these results are doubtful; see the notes after them.", "values": {"mean_surface_energy_J_per_m2": 0.6, "work_function_eV": [5.43, 4.82], "mean_tensile_surface_stress_averaged_over_directions_N_per_m": 0.4, "outer_atoms_move_out_from_slab_middle_A": [{"Sb": 0.19}, {"Ag": -0.87}]}, "structure": {"cell": {"a": 4.579, "c": 13.006}, "sites": [["Ag", "1a", 0, 0, 0], ["In", "1d", 0, 0, 0.5], ["In", "2f", 0.5, 0.5, 0.2484], ["Sb", "2g", 0, 0.5, 0.3739], ["Te", "2g", 0, 0.5, 0.88]], "relaxed_in": "r²SCAN+rVV10", "starting_structure": "a calculated one, made by putting other elements into a structure from the Materials Project or the Crystallography Open Database and relaxing it with the learned potential PET-OMat", "slab": {"atoms": 24, "thickness_A": 13.0, "surface_cell": {"a": 4.58, "b": 13.79, "gamma": 90.0}}}, "ground_state": {"method": "r²SCAN+rVV10", "program": "dft", "energy_above_hull_meV_per_atom": 12, "magnetic_order": "none"}, "notes_on_the_results": {"notes": ["Relaxing forms new Ag–In bonds of 3.05 Å.", "It moves In atoms by up to 2.0 Å, so the values are of a face that has rearranged, and may no longer end as it was cut.", "Another cut of this face gives 0.59 J/m², as the mean of its two sides."]}, "run_times": {"this_property": ["The learned potential PET-OMat, first guess at the structure, which DFT may not use (8 atoms): 12 s on 4 vCPUs (AMD EPYC).", "The learned potential PET-OMat, screening and relaxations of candidate slabs, 3 runs (at most 112 atoms): from 30 s (1 face) to 3.8 min (14 faces) on 16 vCPUs (AMD EPYC), summing to 5.7 min.", "r²SCAN+rVV10 relaxation in a fixed cell (16 atoms, 36 k-points, cell with vacuum, 4 steps): 63 s on 4 vCPUs (Intel Xeon 6975P-C).", "r²SCAN+rVV10 relaxation in a fixed cell, 3 runs (24 atoms, 24 k-points, cell with vacuum): from 75 s (5 steps) to 2.5 min (10 steps) on 16 vCPUs (AMD EPYC), summing to 5.8 min.", "r²SCAN+rVV10 single point, 2 runs (16 atoms): 37 s (81 k-points, cell with vacuum) and 53 s (405 k-points) on 4 vCPUs (Intel Xeon 6975P-C).", "r²SCAN+rVV10 single point, 5 runs: from 29 s (8 atoms, 900 k-points) to 97 s (24 atoms, 48 k-points, cell with vacuum) on 16 vCPUs (AMD EPYC), summing to 5.2 min.", "r²SCAN+rVV10 single point with band energies (16 atoms, 81 k-points, bands at 10 k-points, cell with vacuum): 45 s on 4 vCPUs (Intel Xeon 6975P-C).", "Together these used 4.7 vCPU-hours.", "These runs were for 4 cuts of its faces together."]}}